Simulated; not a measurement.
{"formula": "BaSrPd3P3", "space_group": "Immm", "property": "electric field gradients and quadrupole couplings", "method": {"name": "r²SCAN", "program": "dft", "known_error": "In our tests on 74 crystals, 83 quadrupole couplings of various elements lay typically 10% from the measured ones, and within 25% four times in five, though small ones can be far off."}, "notes": ["The gradients are for atoms at rest. Vzz is the tensor's principal value of largest size. A coupling is the size of eQVzz/h, for the isotope's tabulated quadrupole moment Q (Stone, IAEA, INDC(NDS)-0833, 2021). A site's number counts its element's sites in the structure's order."], "caution": "Some of these results are doubtful; see the notes after them.", "structure": {"cell": {"a": 4.243, "b": 4.324, "c": 34.766}, "sites": [["Ba", "4i", 0, 0, 0.0746], ["Sr", "4j", 0.5, 0, 0.1789], ["Pd", "2b", 0, 0.5, 0.5], ["Pd", "2d", 0.5, 0, 0.5], ["Pd", "4i", 0, 0, 0.2508], ["Pd", "4i", 0, 0, 0.3878], ["P", "4i", 0, 0, 0.4613], ["P", "4j", 0.5, 0, 0.2873], ["P", "4j", 0.5, 0, 0.3518]], "relaxed_in": "r²SCAN", "starting_structure": "a calculated one, made by putting other elements into a structure from the Materials Project or the Crystallography Open Database and relaxing it with the learned potential PET-OMat"}, "values": {"sites": {"Ba": {"Vzz_1e21_V_per_m2": 5.24, "asymmetry": 0.06, "Vzz_axis": "along a", "isotope": "137Ba", "quadrupole_coupling_size_MHz": 29.9, "highest_NQR_line_MHz": 14.9}, "Sr": {"Vzz_1e21_V_per_m2": 1.85, "asymmetry": 0.5, "isotope": "87Sr", "quadrupole_coupling_size_MHz": 13.6, "highest_NQR_line_MHz": 2.23}, "Pd1": {"Vzz_1e21_V_per_m2": null}, "Pd2": {"Vzz_1e21_V_per_m2": null}, "Pd3": {"Vzz_1e21_V_per_m2": null}, "Pd4": {"Vzz_1e21_V_per_m2": null}, "P1": {"Vzz_1e21_V_per_m2": 3.76, "asymmetry": 0.12}, "P2": {"Vzz_1e21_V_per_m2": 4.62, "asymmetry": 0.48}, "P3": {"Vzz_1e21_V_per_m2": 6.61, "asymmetry": 0.72}}}, "ground_state": {"method": "r²SCAN", "program": "dft", "energy_above_hull_meV_per_atom": 20, "magnetic_order": "none"}, "notes_on_the_results": {"notes": ["In 10²¹ V/m², Vzz comes out as +7.39 (asymmetry 0.09) at Pd1, +6.77 (asymmetry 0.09) at Pd2, +2.06 (asymmetry 0.60) at Pd3 and +18.0 (asymmetry 0.06) at Pd4. That isn't given as a value, since it's what is left of large parts that cancel, on which our codes have disagreed.", "At Sr, P1, P2 and P3, a coarser mesh of k-points may change the gradient by up to a quarter, or by 0.04 × 10²¹ V/m² where it is small."]}, "run_times": {"this_property": ["r²SCAN single point with electric field gradients, 2 runs (16 atoms): 15 s (256 k-points) and 24 s (675 k-points) on 16 vCPUs (AMD EPYC)."]}}